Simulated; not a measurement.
{"formula": "Nb2Te3O11", "space_group": "P2_12_12", "property": "second-order optical susceptibility", "method": {"name": "r²SCAN perturbation theory to third order, for the electrons at low frequency with the ions held", "program": "The DFT code, with our own scripts for the figures over directions", "known_error": "In our tests on 17 crystals with gaps over 1.5 eV in r²SCAN, a main entry was typically 15% from the one measured with infrared light and at worst 3 times it, in NaNO₂, and small entries were far rougher."}, "notes": ["The response has local fields but no excitons, and keeps r²SCAN's own gap, which is about 3.0 eV on its k-mesh, though a mesh can miss the band edges.", "d is half of χ⁽²⁾, in Voigt's notation with x, y and z along a, b and c. Symmetry, and Kleinman's at low frequency, gives the entries that aren't listed, and all change sign in the inverted crystal.", "A powder's d is Kurtz and Perry's root mean square over orientations, which ignores phase matching. The largest d is a size, without its sign.", "Miller's ratio is the powder's d over the cube of the mean linear susceptibility.", "The values leave out spin–orbit coupling.", "The remaining notes are on the crystal's structure and ground state.", "In a wide-gap oxide of Ti, V, Nb, Ta, Mo or W, the gap in r²SCAN is typically 0 to 15% below the measured edge of absorption, by our tests."], "caution": "Some of these results are doubtful; see the notes after them.", "values": {"powder_d_pm_per_V": 0.46, "largest_d_with_pump_and_harmonic_polarised_alike_pm_per_V": 0.63, "light_polarised_for_that_d": "at θ = 55° from z and φ = 45° from x", "d_pm_per_V": {"d14": 0.55}, "refractive_indices_for_light_polarised": {"along a": 2.113, "along b": 2.214, "along c": 2.028}, "miller_ratio_pm_per_V": 0.011}, "structure": {"cell": {"a": 7.8, "b": 15.764, "c": 4.028}, "sites": [["Nb", "4c", 0.1284, 0.3983, 0.2523], ["Te", "2a", 0, 0, 0.1372], ["Te", "4c", 0.1902, 0.2032, 0.8587], ["O", "2b", 0, 0.5, 0.1959], ["O", "4c", 0.0819, 0.6722, 0.2114], ["O", "4c", 0.1366, 0.1148, 0.1597], ["O", "4c", 0.1461, 0.9563, 0.8063], ["O", "4c", 0.1485, 0.3933, 0.697], ["O", "4c", 0.2486, 0.782, 0.8123]], "relaxed_in": "r²SCAN", "starting_structure": "a measured one from the Crystallography Open Database"}, "ground_state": {"method": "r²SCAN", "program": "dft", "energy_above_hull_meV_per_atom": 0, "magnetic_order": "none"}, "notes_on_the_results": {"notes": ["A polar vibration, at 16i cm⁻¹, is too near zero to tell whether the crystal would distort."]}, "run_times": {"this_property": ["r²SCAN DFPT Raman tensors and χ⁽²⁾ with their ground state (32 atoms, 8 k-points, 36-point k-mesh for the density and further k-points of its own for the field's response): 5.0 min on 16 vCPUs (AMD EPYC)."]}}